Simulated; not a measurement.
{"formula": "LiTl2PaSe4", "space_group": "P2/m", "property": "effective masses", "method": {"name": "r²SCAN+rVV10 without spin–orbit coupling or phonons, as the bare bands' conductivity masses, averaged over each edge's carriers at 300 K", "program": "The DFT code and BoltzTraP2 26.3.1"}, "notes": ["A carrier's mass is the harmonic mean over directions.", "The distance to the next band is the least at one k-point, among the states within 0.1 eV of the edge.", "In reality an actinide's 5f bands are much changed by spin–orbit coupling and by correlation, which are left out, so the figures for any edge that is made of them are only a rough guide.", "Coordinates of k are in the reciprocal axes of the conventional cell.", "The remaining notes are on the crystal's structure and ground state.", "Few compounds of Pa have been made, so a missing competing phase is likelier than usual.", "Without spin–orbit coupling, a narrow gap in r²SCAN+rVV10 of a compound of Sb, Te, Hg or Tl can be too wide as well as too narrow.", "With spin–orbit coupling a gap in r²SCAN+rVV10 is usually too narrow, so it needn't be nearer the real one than the gap without."], "caution": "Some of these results are doubtful; see the notes after them.", "structure": {"cell": {"a": 6.815, "b": 4.198, "c": 7.999, "beta": 106.97}, "sites": [["Li", "1a", 0, 0, 0], ["Tl", "1f", 0, 0.5, 0.5], ["Tl", "1g", 0.5, 0, 0.5], ["Pa", "1e", 0.5, 0.5, 0], ["Se", "2m", 0.2663, 0, 0.7993], ["Se", "2n", 0.2489, 0.5, 0.203]], "relaxed_in": "r²SCAN+rVV10", "starting_structure": "a calculated one from the Alexandria database"}, "values": {"electron_mass_mₑ": 3.8, "electron_masses_by_direction_mₑ": {"at 5° from [101]": 2.1, "along b": 4.4, "at 15° from [10−1]": 10}, "electron_density_of_states_mass_mₑ": 5.0, "effective_density_of_conduction_states_at_300_K_per_cm3": 2.8e+20, "conduction_bottom_at": "near k = (0.5, 0.41, −0.5)", "distance_to_the_next_conduction_band_eV": 0.08, "hole_mass_mₑ": 0.74, "hole_masses_by_direction_mₑ": {"at 2° from the normal to the ab plane": 0.34, "along b": 1.6, "at 2° from a": 2.1}, "hole_density_of_states_mass_mₑ": 1.0, "effective_density_of_valence_states_at_300_K_per_cm3": 2.6e+19, "valence_top_at": "zone-boundary point k = (0, 0, 0.5)", "distance_to_the_next_valence_band_eV": 0.51}, "ground_state": {"method": "r²SCAN+rVV10", "program": "dft", "energy_above_hull_meV_per_atom": 0, "magnetic_order": "none"}, "notes_on_the_results": {"notes": ["HSE06 puts the conduction bottom near k = (0.5, 0.33, −0.5), so the electrons' masses may differ from these."], "on_the_method": {"known_error": "We have no test on bands as narrow as its electrons', whose masses depend strongly on the functional, and whose real carriers often hop as small polarons."}}, "run_times": {"this_property": ["r²SCAN+rVV10 single point with band energies, 5 runs (8 atoms, 100 k-points): from 8 s (bands at 74 k-points) to 33 s (bands at 320 k-points) on 16 vCPUs, summing to 82 s.", "r²SCAN+rVV10 single point with band energies, 2 runs (8 atoms, 100 k-points): 19 s (bands at 1 k-point) and 27 s (bands at 35 k-points) on 4 vCPUs (Intel Xeon).", "BoltzTraP2, band interpolation and Boltzmann transport (8 atoms, 5 bands, 624 irreducible k-points): 28 s on 4 vCPUs (AMD EPYC).", "Together these used 27 vCPU-minutes."]}}